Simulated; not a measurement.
{"formula": "K2Cu(SeO4)2", "space_group": "P-1", "property": "magnetic ground state among collinear orders", "method": {"name": "r²SCAN+U (U = 3 eV on Cu)", "program": "dft", "known_error": "It can choose the wrong order, or give one to a crystal that really has none, and on three antiferromagnets of divalent Cu in our tests, r²SCAN with a U made the strongest coupling 1.3 to 1.9 times the measured one. Its competing phases and elements may have used any of our builds. Put on one zero, their energies agreed within 0.13 meV per atom in nine of ten, but about one magnetic run in fifty ended in another state."}, "notes": ["The moments are spins alone, and a site's is that within a sphere whose radius is about 0.4 of its atom's shortest bond.", "A label such as O1 counts that element's sites, in the structure's order.", "In our tests on ten oxides and oxychlorides of divalent Cu, the gap in r²SCAN with a U missed measured ones by 0.4 eV on average, and was from 1.0 too narrow to 0.4 too wide."], "caution": "Some of these results are doubtful; see the notes after them.", "values": {"magnetic_order": "ferromagnetic", "kind_of_order_is_decided_in_this_method": false, "net_moment_μB_per_formula_unit": 1.0, "magnetisation_T": 0.05, "site_moments_μB": {"Cu": 0.71, "O1": 0.06, "O3": 0.06}, "list_of_orders": [{"order": "spins opposed in none of the Cu–Cu pairs at 4.94 Å, all at 6.67 Å and none at 7.56 Å", "energy_meV_per_magnetic_atom": 0.0}, {"order": "spins opposed in none of the Cu–Cu pairs at 4.94 Å, none at 6.67 Å and all at 7.56 Å", "energy_meV_per_magnetic_atom": 0.0}, {"order": "parallel spins", "energy_meV_per_magnetic_atom": 0}, {"order": "spins opposed in none of the Cu–Cu pairs at 4.94 Å, all at 6.67 Å and all at 7.56 Å", "energy_meV_per_magnetic_atom": 0.0}, {"order": "spins opposed in all of the Cu–Cu pairs at 4.94 Å, all at 6.67 Å and none at 7.56 Å", "energy_meV_per_magnetic_atom": 0.1}]}, "structure": {"cell": {"a": 4.936, "b": 6.672, "c": 7.564, "alpha": 75, "beta": 86.37, "gamma": 74.54}, "sites": [["K", "2i", 0.2862, 0.312, 0.3167], ["Cu", "1a", 0, 0, 0], ["Se", "2i", 0.4032, 0.2545, 0.7959], ["O", "2i", 0.2349, 0.1936, 0.9944], ["O", "2i", 0.27, 0.5029, 0.6852], ["O", "2i", 0.2691, 0.7554, 0.1489], ["O", "2i", 0.389, 0.0862, 0.6771]], "relaxed_in": "r²SCAN+U (U = 3 eV on Cu)", "starting_structure": "a guess, made by putting other elements into another crystal's structure, and relaxing or resizing it with learned potentials"}, "ground_state": {"method": "r²SCAN+U", "program": "dft", "energy_above_hull_meV_per_atom": 0}, "notes_on_the_results": {"notes": ["By their coarse meshes of k-points, the list's energies can be several meV off.", "The lowest orders that were compared lie within 1 meV per magnetic atom of each other, so in this method the crystal would order only below about 10 K, if at all, unless other pairs of spins couple more strongly.", "The magnetic order is undecided, since the lowest states are too close to rank with confidence. One of them has opposed spins and no net moment, and the values are for another.", "This is the lowest state found from nine collinear starts. The list's distances and energies, per Cu, are from rougher runs with fewer k-points, on the structure relaxed from parallel spins. With the full k-points, and relaxed only where that promised a gain, the best other state lies within 0.1 meV per Cu of it. In the rougher runs, an opposed order at +0.1 meV per Cu has a gap in r²SCAN+U that is 0.10 eV wider than parallel spins'. The list leaves out further states, from +0.1 up.", "The electrons with a U may settle in several states, and this is the lowest that a search found in this cell."]}}